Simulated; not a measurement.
{"step": "Mo(NH)(OH)* → MoO(NH)* + H*", "face": "β-Mo₂N(001)", "about": "Part of a network of reactions for the thermal atomic layer deposition of Mo2N on itself. The slab was cut from the crystal at rev-vdW-DF2's lattice (a = 4.244, c = 7.987 Å), and is 10.3 Å thick, with its lowest 67% of atoms held and Mo and N outermost. In rev-vdW-DF2 it had the lowest surface energy of 12 endings with the film's own formula, of 8 low-index faces that aren't polar, each in its smallest cell. In rev-vdW-DF2's tests of this slab with Cl, CO and an adatom, a finer k-mesh than the energies' moved an energy of adsorption by up to 0.03 eV (1.3%), a wider cell (where the site was the same) by 0.01 eV (0.4%), and more held layers by 0.01 eV (0.6%), where the percentages are of those energies' mean size. In rev-vdW-DF2 3.5% of the bulk crystal's phonon modes are imaginary, down to 125i cm⁻¹, so it may distort, though this slab didn't. By that functional's static energies this ending would take up more N wherever the film is stable, so a lone fragment here binds to a face that would probably be partly covered. Vibrations are taken on a rigid slab, so by the reduced mass the stretch of a bond to one of its N, other than H's, can be a quarter or more too low. The film is taken to be this form of the crystal, though it may grow in another, or be amorphous.", "method": "Plane-wave PAW DFT in our DFT code. rev-vdW-DF2 made the structures and vibrations, from starts that learned potentials proposed, and r²SCAN+rVV10, optB88-vdW and RPBE are single points on those structures. optB88-vdW is close kin to rev-vdW-DF2, so their agreement shows little, and RPBE has no dispersion, so it binds large fragments too weakly. A star marks what is adsorbed. Each fragment is alone in its cell on a clean face, where a film that grows is crowded and rough. Energies are electronic, with no zero-point energy unless they say so. The slab is Mo72N36, with its lowest 72 atoms held, in a cell of 1.08 nm² by 27.5 Å, with a dipole correction. Its k-mesh is 2×2 shifted for structures and 3×3 shifted for energies, which are extrapolated from a Gaussian smearing of 0.2 eV. Each energy had a search for lower electronic states. rev-vdW-DF2's also tested for a magnet, and the other methods have spin only where it found one. Wavenumbers are with the slab held still, so by the reduced mass the stretch of a bond to one of its atoms is too low, by up to about half where that atom is much the lighter. Reactants and products are each at their lowest found, and apart, from runs that aren't among those timed here. Atoms count as bonded within 1.22 times the sum of their covalent radii plus 0.1 Å, and hollows of different stacking aren't told apart.", "search": "The learned potential PET-MAD began 18 scans and 40 guesses with the bonds half made, and refined the lowest, which it also tried at 24 other places. Another learned potential climbed from 32 copies of the lowest tops. DFT tried 4 of the lowest paths, and a lower one may exist. Moves between sites and conformers are taken to be faster than the step. One calculator jumped between all these structures, which is the likely cause of any warning on its trajectory's energy.", "known_errors": ["Against 15 barriers of small molecules on Ru, Rh, Ir and NiAl, derived from measurements (three are those of functionals that match molecular beams, one of them RPBE), the mean absolute error was 0.41 eV (46% of the mean size) in rev-vdW-DF2, 0.50 (55%) in r²SCAN+rVV10, 0.35 (39%) in optB88-vdW and 0.16 (18%) in RPBE. On average rev-vdW-DF2 put the 7 from the gas 0.56 eV (77%) too low, the 5 splittings on the surface 0.29 eV (31%) too low and the 3 recombinations 0.28 eV (22%) too high. In rev-vdW-DF2, 29 differences between them of over 0.2 eV (0.87 on average) were 58% off, and 86% had the right sign. So rev-vdW-DF2 missed our pass mark (0.2 eV and 25%, with differences under 50% off and 85% right in sign). RPBE met it. Trends between faces are barely tested. No measured case had a halogen, a precursor or a large ligand, or was on Mo or a silicide.", "In all 26 whole reactions that were checked against tabulated enthalpies (of metal halides, carbonyls and RuO₄), all four methods put the way from the gaseous precursor to the film too far uphill, by a mean 1.6 to 1.9 eV a molecule (47% to 57% of the mean size). Their spread doesn't show this error, and how it's shared among the steps is unknown.", "A random 162 steps were searched again on PET-MAD alone, about three times as hard and from another seed. In rev-vdW-DF2 its top was over 0.1 eV lower (about 14% of a typical barrier) in 24, and that much higher in 11. Only 10 of the lower ones were converged saddles that lead to the products, and those were at most 0.5 eV lower.", "As a test of the program alone, VASP made r²SCAN+rVV10 single points on the same structures for 1099 steps of smaller fragments without spin. Its barriers differed from our DFT code's by a mean 0.004 eV (0.6% of their mean size), and by at most 0.03."], "outcome": "The top is a saddle that was converged on DFT's forces, with a negative curvature along its mode. DFT relaxations from its two sides gave the structures before and after it. Those could stop at 0.05 eV/Å, so either may be a shelf and no true minimum.", "top_above_the_reactants_eV": {"rev-vdW-DF2": 0.89, "r²SCAN+rVV10": 0.92, "optB88-vdW": 0.93, "RPBE": 0.89, "range": "0.04 eV, 4% of their mean size (0.04 eV without RPBE)"}, "reaction_energy_eV": {"rev-vdW-DF2": -0.61, "r²SCAN+rVV10": -0.6, "optB88-vdW": -0.57, "RPBE": -0.59, "range": "0.04 eV, 7% of their mean size (0.04 eV without RPBE)", "signs": "agree"}, "rates": {"about": "By transition-state theory, at kT/h over the highest in free energy of the top and the two sides, with no tunnelling, diffusion or count of equivalent paths. Where two fragments meet, a constant is per site, and is to be multiplied by both coverages. The adsorbate's atoms vibrate harmonically on a rigid slab, with imaginary modes and those under 50 cm⁻¹ raised to that, which understates the entropy of what is loosely bound.", "°C": [200, 300, 400], "forward": {"rev-vdW-DF2_zero_point_change_to_the_top_eV": -0.13, "rev-vdW-DF2_prefactor_over_the_top_at_300_°C_per_s": "3.4e+12", "log10_rate_constant_per_s": {"rev-vdW-DF2": [4.4, 5.9, 6.9], "r²SCAN+rVV10": [4.1, 5.6, 6.6], "optB88-vdW": [4.0, 5.5, 6.5], "RPBE": [4.4, 5.8, 6.8], "range": [0.4, 0.4, 0.4], "range_without_RPBE": [0.4, 0.4, 0.4]}}, "backward": {"rev-vdW-DF2_zero_point_change_to_the_top_eV": 0.02, "rev-vdW-DF2_prefactor_over_the_top_at_300_°C_per_s": "5.8e+12", "log10_rate_constant_per_s": {"rev-vdW-DF2": [-3.5, -0.6, 1.4], "r²SCAN+rVV10": [-3.6, -0.7, 1.3], "optB88-vdW": [-3.5, -0.6, 1.3], "RPBE": [-3.2, -0.4, 1.5], "range": [0.4, 0.3, 0.2], "range_without_RPBE": [0.1, 0.1, 0.1]}}}, "in_rev-vdW-DF2": {"apart": {"Mo(NH)(OH)*": "Mo to 4 Mo; N to 1 Mo; O to 1 Mo", "MoO(NH)*": "Mo to 4 Mo; N to 1 Mo; O to 1 Mo", "H*": "H to 4 Mo"}, "along_the_path": {"before": {"eV_against_the_top_on_the_structures_mesh": -0.89, "parting_O4–H5_Å": 0.97, "bonded": "Mo to 4 Mo; N to 1 Mo; O to 1 Mo"}, "top": {"eV_against_the_top_on_the_structures_mesh": 0.0, "parting_O4–H5_Å": 1.34, "bonded": "Mo to 4 Mo; N to 1 Mo; O to 1 Mo; H to 1 Mo and 1 N"}, "after": {"eV_against_the_top_on_the_structures_mesh": -0.5, "parting_O4–H5_Å": 2.27, "bonded": "Mo to 4 Mo; N to 1 Mo; O to 1 Mo; H to 1 N"}}, "at_the_top": {"bonds_to_the_slab_Å": {"Mo1–Mo(s)": [2.63, 2.65, 2.75, 2.8], "N2–Mo(s)": [2.09], "O4–Mo(s)": [2.13], "H5–N(s)": [1.25], "H5–Mo(s)": [2.15]}, "own_bonds_Å": {"Mo1–N2": 1.89, "N2–H3": 1.02, "Mo1–O4": 1.93}, "bader_charge_e": -0.5, "bader_charges_e": {"Mo1": 0.9, "N2": -1.19, "H3": 0.37, "O4": -1.09, "H5": 0.5}, "work_function_eV": {"clean": 4.15, "with_it": 4.1}, "d_band_centre_of_the_bonded_atoms_when_clean_eV": -0.3, "largest_move_of_a_slab_atom_Å": 0.16, "wavenumbers_cm-1": "1329i 119 144 195 212 279 388 433 542 649 702 728 919 1365 3420", "structure_Å": "Mo1 0.00 0.00 1.50; N2 -1.30 -1.32 1.84; H3 -1.66 -2.01 2.51; O4 1.56 1.10 1.75; H5 2.55 0.41 1.17; Mo(s) -1.52 -1.51 -0.23; Mo(s) 1.48 1.51 -0.34; Mo(s) -1.42 1.41 -0.22; Mo(s) 1.36 -1.48 -0.22; N(s) 3.08 -0.04 0.13"}}, "run_times": ["a search for a fragment's poses with the learned potential PET-MAD (113 atoms): 499 s on 16 vCPUs (AMD EPYC).", "a search for a step's saddles with the learned potential PET-MAD (113 atoms): 994 s on 16 vCPUs (AMD EPYC).", "rev-vdW-DF2 search for a saddle and its ends in our DFT code, with the learned potential PET-MAD choosing the steps, 2 runs (113 atoms): 609 to 1,357 s each on 16 vCPUs (AMD EPYC).", "rev-vdW-DF2 relaxation of a slab in our DFT code (108 atoms): 56 s on 16 vCPUs (AMD EPYC).", "rev-vdW-DF2 single point on a slab in our DFT code, with a search for lower electronic states, 3 runs (108 to 113 atoms): 31 to 1,487 s each on 16 vCPUs (AMD EPYC, Intel Xeon).", "r²SCAN+rVV10 single point on a slab in our DFT code, with a search for lower electronic states, 2 runs (108 to 113 atoms): 227 to 691 s each on 16 vCPUs (AMD EPYC, Intel Xeon).", "optB88-vdW single point on a slab in our DFT code, with a search for lower electronic states, 2 runs (108 to 113 atoms): 75 to 95 s each on 16 vCPUs (AMD EPYC, Intel Xeon).", "RPBE single point on a slab in our DFT code, with a search for lower electronic states, 2 runs (108 to 113 atoms): 71 to 122 s each on 16 vCPUs (AMD EPYC, Intel Xeon).", "searches for saddles and their ends with a learned potential, and not DFT (113 atoms): 17 s on one shared H100.", "rev-vdW-DF2 force constants of an adsorbate by finite differences in our DFT code (113 atoms): 639 s on 16 vCPUs (AMD EPYC)."]}